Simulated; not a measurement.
{"formula": "Mn5Si2", "space_group": "P4_12_12", "property": "surface energy and work function", "of": {"face": "(0 0 1)", "terminations": ["MnSi, with 2 Mn at 0.21 Å, MnSi at 0.56 Å and 2 Mn at 0.89 Å beneath it as cut", "MnSi, with 2 Mn at 0.19 Å, MnSi at 0.58 Å and 2 Mn at 0.96 Å beneath it as cut"]}, "method": {"name": "r²SCAN on a slab", "program": "dft", "known_error": "In our r²SCAN tests on four faces of Fe and Ni, work functions were 0.25 to 1.0 eV too low, and Fe's mean surface energy matched measurement; other magnets' are untested."}, "notes": ["The slab was started in the crystal's magnetic order, and no other was tried at the face.", "The surface stress is rough: in our test on one face of a metal, it went from 0.8 to 1.9 N/m with the mesh and the thickness.", "The moments are sizes, for each element's outermost atoms, however deep those lie. Each is within a sphere whose radius is about 0.4 of its atom's shortest bond, so a change in that bond at the face changes the value by that alone.", "The cut breaks 31.1 Mn–Mn (2.57 to 3.17 Å) and 29.9 Mn–Si (2.33 to 2.95 Å) bonds per nm², for the two new faces together.", "The slab's two sides differ, so its energy and stress are their means, and any pair of numbers is in the order of the terminations.", "The slab is bare and stoichiometric. A learned potential (PET-OMat) chose its cut and starting positions, from which r²SCAN relaxed it, with its middle held. A reconstruction may have been missed, and no other thickness was tried.", "The remaining notes are on the crystal's structure and ground state.", "r²SCAN can give a metal moments that are too large, or that the real one lacks, and can choose the wrong order.", "r²SCAN's large moments on Mn made several metals' volumes over 5% too large in our tests."], "caution": "The crystal's structure or ground state is in some doubt; see the notes after the results.", "structure": {"cell": {"a": 8.961, "c": 8.917}, "sites": [["Mn", "4a", 0.05, 0.05, 0], ["Mn", "4a", 0.3569, 0.3569, 0], ["Mn", "8b", 0.0112, 0.6008, 0.829], ["Mn", "8b", 0.0468, 0.1256, 0.2873], ["Mn", "8b", 0.0783, 0.315, 0.8334], ["Mn", "8b", 0.1766, 0.7752, 0.601], ["Si", "8b", 0.029, 0.2306, 0.542], ["Si", "8b", 0.1069, 0.3076, 0.1066]], "relaxed_in": "r²SCAN", "starting_structure": "a measured one from the Crystallography Open Database", "slab": {"atoms": 112, "thickness_A": 17.8, "surface_cell": {"a": 8.96, "b": 8.96, "gamma": 90.0}}}, "values": {"mean_surface_energy_J_per_m2": 1.75, "work_function_eV": [4.51, 4.49], "mean_tensile_surface_stress_averaged_over_directions_N_per_m": 0.3, "outer_atoms_move_out_from_slab_middle_A": [{"Mn": -0.31, "Si": 0.07}, {"Mn": -0.24, "Si": 0.06}], "moment_within_spheres_of_topmost_atoms_μB": [{"Mn": 3.65}, {"Mn": 3.63}], "their_moment_within_spheres_in_the_crystal_μB": [{"Mn": 3.53}, {"Mn": 3.56}]}, "ground_state": {"method": "r²SCAN", "program": "dft", "energy_above_hull_meV_per_atom": 74, "magnetic_order": "ferrimagnetic", "kind_of_order_is_decided_in_this_method": false}, "notes_on_the_results": {"notes": ["Another cut of this face gives 1.74 J/m², as the mean of its two sides.", "The remaining notes are on the crystal's structure and ground state.", "The magnetic order is undecided, since the lowest states are too close to rank with confidence.", "A non-collinear magnetic order, of which none was calculated, is likely to be lower.", "In its magnetic order, a distortion shifts atoms by up to 0.06 Å, which is averaged out in the structure that is given."]}, "run_times": {"this_property": ["The learned potential PET-OMat, first guess at the structure, which DFT may not use (56 atoms): 12 s on 4 vCPUs (AMD EPYC).", "The learned potential PET-OMat, screening and relaxations of candidate slabs, 6 runs: from 7 s (at most 96 atoms) to 2.9 min (at most 118 atoms, 5 faces) on 16 vCPUs, summing to 6.4 min.", "r²SCAN relaxation in a fixed cell, 2 runs (112 atoms, spin-polarised, cell with vacuum): 11 min (25 k-points, 6 steps) and 33 min (15 k-points, 13 steps) on 16 vCPUs (AMD EPYC).", "r²SCAN relaxation in a fixed cell, 2 runs (112 atoms, 25 k-points, spin-polarised, cell with vacuum, 6 steps): 9.6 to 11 min each on 32 vCPUs (AMD EPYC).", "r²SCAN single point, 5 runs (spin-polarised): from 5.8 min (56 atoms, 392 k-points) to 13 min (112 atoms, 49 k-points, cell with vacuum) on 16 vCPUs, summing to 50 min.", "r²SCAN single point, 2 runs (112 atoms, 49 k-points, spin-polarised, cell with vacuum): 13 to 17 min each on 32 vCPUs (Intel Xeon).", "Together these used 54 vCPU-hours.", "These runs were for 4 cuts of its faces together."]}}